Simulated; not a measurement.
{"formula": "Ca2Rh2O7", "space_group": "Fd-3m", "property": "electric field gradients and quadrupole couplings", "method": {"name": "r²SCAN", "program": "dft", "known_error": "In our tests on 74 crystals, none a known magnet or with a U, 83 quadrupole couplings lay typically 10% from the measured ones, but small ones can be far off, and in four salts with nearly degenerate d orbitals Fe's Mössbauer splittings were mostly 1.6 to 3 times too large."}, "notes": ["The gradients are for atoms at rest. Vzz is the tensor's principal value of largest size. A coupling is the size of eQVzz/h, for the isotope's tabulated quadrupole moment Q (Stone, IAEA, INDC(NDS)-0833, 2021). A site's number counts its element's sites in the structure's order.", "The gradients are those of the magnetic state, whose order, uneven filling of the orbitals or slight distortion can give a site a gradient or an asymmetry that the structure's symmetry forbids. Where it makes a site's atoms differ, the largest is given. An NQR line leaves out the hyperfine field of that order, which would split it.", "The remaining notes are on the crystal's structure and ground state.", "Without a U, r²SCAN can turn an insulating oxide or halide with moments into a metal.", "r²SCAN can give a metal moments that are too large, or that the real one lacks, and can choose the wrong order."], "caution": "Some of these results are doubtful; see the notes after them.", "structure": {"origin_choice": 2, "cell": {"a": 10.176}, "sites": [["Ca", "16c", 0, 0, 0], ["Rh", "16d", 0.5, 0.5, 0.5], ["O", "8a", 0.125, 0.125, 0.125], ["O", "48f", 0.4265, 0.125, 0.125]], "relaxed_in": "r²SCAN", "starting_structure": "a calculated one from the Alexandria database"}, "values": {"sites": {"Ca": {"Vzz_1e21_V_per_m2": -7.46, "asymmetry": 0.0, "isotope": "43Ca", "quadrupole_coupling_size_MHz": 7.36, "highest_NQR_line_MHz": 1.58}, "Rh": {"Vzz_1e21_V_per_m2": -4.09, "asymmetry": 0.0}, "O1": {"Vzz_1e21_V_per_m2": 0.0}, "O2": {"Vzz_1e21_V_per_m2": 8.82, "asymmetry": 0.22, "Vzz_axis": "along ⟨110⟩", "isotope": "17O", "quadrupole_coupling_size_MHz": 5.46, "highest_NQR_line_MHz": 1.62}}}, "ground_state": {"method": "r²SCAN", "program": "dft", "energy_above_hull_meV_per_atom": 52, "magnetic_order": "ferromagnetic"}, "notes_on_the_results": {"notes": ["By Löwdin's projections, O2's p orbital along the axis of Vzz holds 1.48 electrons, and the two across it 1.68 each on average. These counts move charge from anions to cations, so they compare only between sites with like neighbours, and to about 0.03 electron. In our tests such counts followed large changes of a gradient, but not always those of about 10%.", "At Ca and Rh, a coarser mesh of k-points may change the gradient by up to a quarter, or by 0.04 × 10²¹ V/m² where it is small.", "The remaining notes are on the crystal's structure and ground state.", "The Rh ions lie on a symmetry axis and, by a rough count from the net moment, may have their d level partly filled. Uniform strains that split it led to no clearly lower state, but no run started from a Jahn–Teller distortion that alternates from ion to ion. So r²SCAN could have missed a gap that needs such a distortion, or an order of the orbitals or charges.", "The ground state leaves out spin–orbit coupling, which is strong on Rh, and can change or remove the moments, and with them the order and any gap."]}, "run_times": {"this_property": ["r²SCAN single point with electric field gradients, 2 runs (22 atoms, spin-polarised): 16 s (7×7×7 k-mesh) and 27 s (9×9×9 k-mesh) on 16 vCPUs (AMD EPYC).", "r²SCAN single point (22 atoms, 8×8×8 k-mesh, spin-polarised): 43 s on 16 vCPUs (Intel Xeon).", "Together these used 23 vCPU-minutes."]}}